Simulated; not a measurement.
{"formula": "Zr5Ni4P4", "space_group": "I4/m", "property": "orbital make-up of the electronic states", "method": {"name": "r²SCAN, with Löwdin's projections of the states", "program": "our DFT code", "known_error": "In our tests on 61 crystals, our DFT code and VASP agreed within 0.05 eV on a centre and 1 point on a share nine times in ten, but another choice of orbitals often changes a share by 10 to 60% of itself, and typically moves a centre by 0.1 eV, or by 0.3 for an early metal's d and 0.7 for a metal's p."}, "notes": ["Our DFT code projects the states on free atoms' orbitals, made orthogonal by Löwdin's method, and our own script averages over energy, so counts and shares are approximate.", "A shell's centre is the mean energy of the middle 80% of its filled states, over all its element's atoms, and its marks are the means around their 10% and 90% points. Its count includes its share of the bonds, so a formally empty shell has one too.", "Energies are from the Fermi level, and states are counted down to −12 eV, or −17 for Zr 4d and P 3p. A shell may have gaps between its marks, so its centre is a mean and needn't be a level. Weight in a distant band can pull a mark far out, and the centre too.", "Densities of states are of both spins, and are converged to about 5%, except beside narrow peaks and in dips. Those at the Fermi level are averaged over about 0.1 eV, so beside a steep edge they take in its tail.", "The rest of the states lies in shells that aren't named, such as most elements' outer s, or in no orbital, as between the atoms. Most metals' empty p shells aren't projected on, so their neighbours' counts and shares take in part of that weight."], "structure": {"cell": {"a": 10.304, "c": 3.625}, "sites": [["Zr", "2a", 0, 0, 0], ["Zr", "8h", 0.2972, 0.3701, 0], ["Ni", "8h", 0.1068, 0.579, 0], ["P", "8h", 0.0554, 0.2626, 0]], "relaxed_in": "r²SCAN", "starting_structure": "a calculated one, made by putting other elements into a structure from the Materials Project or the Crystallography Open Database and relaxing it with the learned potential PET-OMat"}, "values": {"filled_shells": {"Zr 4d": {"electrons_per_atom": 3.2, "centre_eV": -2.4, "lower_mark_eV": -7.0, "upper_mark_eV": -0.4}, "Ni 3d": {"electrons_per_atom": 8.9, "centre_eV": -2.18, "lower_mark_eV": -4.2, "upper_mark_eV": -0.8}, "P 3p": {"electrons_per_atom": 3.8, "centre_eV": -4.71, "lower_mark_eV": -6.4, "upper_mark_eV": -2.0}}, "states_at_the_fermi_level_per_eV_per_atom": 0.65, "mean_states_per_eV_per_atom_in_ranges_from_the_fermi_level": {"−1.5 to 0 eV": 0.91, "−0.3 to 0 eV": 0.65, "0 to 0.3 eV": 0.63, "0 to 1.5 eV": 0.4}, "shares_at_the_fermi_level_percent": {"Zr 4d": 46, "Ni 3d": 37, "P 3p": 9, "the rest": 8}, "states_at_the_fermi_level_per_eV_per_atom_of_its_element": {"Zr 4d": 0.78, "Ni 3d": 0.79, "P 3p": 0.19}}, "ground_state": {"method": "r²SCAN", "program": "our DFT code", "energy_above_hull_meV_per_atom": 79, "magnetic_order": "none"}, "notes_on_the_results": {"notes": ["Within 1.5 eV of the Fermi level the density of states, per eV and atom and averaged over about 0.1 eV, is highest (1.27) at −1.10 eV. Within 1.5 eV of the Fermi level it is lowest (0.27) at +0.75 eV."]}, "run_times": {"this_property": ["Our DFT code, r²SCAN single point with density of states (13 atoms, 10×10×10 k-mesh, 19×19×19 k-mesh for the density of states): 88 s on 16 vCPUs (AMD EPYC)."]}}